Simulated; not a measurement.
{"formula": "InGaBr4", "space_group": "P2/c", "property": "surface energy and band edges", "of": {"face": "(1 0 -1)", "termination": "Br, with Br at 0.17 Å and Br at 0.79 Å beneath it as cut"}, "method": {"name": "r²SCAN+rVV10 on a slab", "program": "dft"}, "notes": ["The cut breaks 6.1 In–Br (3.41 to 3.43 Å) bonds per nm², for the two new faces together.", "The slab is bare and stoichiometric. A learned potential (PET-OMat) chose its cut and starting positions, from which r²SCAN+rVV10 relaxed it.", "The remaining notes are on the crystal's structure and ground state.", "The gap of a halide in r²SCAN+rVV10 is typically 25 to 35% too narrow, by our tests."], "caution": "Some of these results are doubtful; see the notes after them.", "structure": {"cell": {"a": 8.679, "b": 7.332, "c": 13.027, "beta": 106.3}, "sites": [["In", "2e", 0, 0.0888, 0.25], ["In", "2f", 0.5, 0.6211, 0.25], ["Ga", "4g", 0.2843, 0.2127, 0.047], ["Br", "4g", 0.1531, 0.4267, 0.1264], ["Br", "4g", 0.1993, 0.2622, 0.8612], ["Br", "4g", 0.21, 0.0798, 0.5858], ["Br", "4g", 0.4394, 0.2598, 0.3921]], "relaxed_in": "r²SCAN+rVV10", "starting_structure": "a calculated one from the Materials Project", "slab": {"atoms": 48, "thickness_A": 16.1, "surface_cell": {"a": 7.33, "b": 13.47, "gamma": 90.0}}}, "values": {"surface_energy_J_per_m2": null, "ionisation_energy_eV": null, "electron_affinity_eV": null}, "ground_state": {"method": "r²SCAN+rVV10", "program": "dft", "energy_above_hull_meV_per_atom": 0, "magnetic_order": "none"}, "notes_on_the_results": {"notes": ["More than 3.5 Å below the face, neighbouring atoms move 0.5 Å against each other as the slab relaxes, so it may no longer be a piece of this crystal. So its figures are unreliable, and none is given as a value."], "on_the_method": {"known_error": "None applies, since it gives no value."}}, "run_times": {"this_property": ["The learned potential PET-OMat, first guess at the structure, which DFT may not use (24 atoms): 15 s on 4 vCPUs (AMD EPYC).", "The learned potential PET-OMat, screening and relaxations of candidate slabs, 3 runs (at most 128 atoms): from 1.8 min (1 face) to 10 min (15 faces) on 16 vCPUs, summing to 16 min.", "r²SCAN+rVV10 relaxation in a fixed cell (48 atoms, 6 k-points, cell with vacuum, 7 steps): 43 s on 16 vCPUs (AMD EPYC).", "r²SCAN+rVV10 single point, 4 runs: from 15 s (24 atoms, 18 k-points) to 1.8 min (24 atoms, 24 k-points) on 4 vCPUs, summing to 3.1 min.", "r²SCAN+rVV10 relaxation in a fixed cell, 5 runs (cell with vacuum): from 40 s (72 atoms, 4 k-points, 4 steps) to 81 s (72 atoms, 4 k-points, 11 steps) on 16 vCPUs (AMD EPYC), summing to 4.2 min.", "r²SCAN+rVV10 single point, 7 runs (cell with vacuum): from 12 s (48 atoms, 2 k-points) to 30 s (72 atoms, 6 k-points) on 16 vCPUs (AMD EPYC), summing to 2.3 min.", "r²SCAN+rVV10 single point with band energies, 2 runs (72 atoms, 6 k-points, bands at 17 k-points, cell with vacuum): 61 to 92 s each on 16 vCPUs (AMD EPYC).", "HSE06 single point with band energies (24 atoms, 12 k-points, bands at 2 k-points): 26 s on 32 vCPUs (AMD EPYC).", "r²SCAN+rVV10 single point with band energies (24 atoms, 12 k-points, bands at 1 k-point): 11 s on 4 vCPUs (AMD EPYC 9R45).", "HSE06 single point, 2 runs (48 atoms, 2 k-points, cell with vacuum): 55 to 70 s each on 16 vCPUs (AMD EPYC).", "Together these used 7.9 vCPU-hours.", "These runs were for 4 cuts of its faces together."]}}